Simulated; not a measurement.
{"formula": "Ba2CdPaS5", "space_group": "Cmc2_1", "property": "magnetic ordering temperature, exchange couplings and magnons", "method": {"name": "r²SCAN linear response, with a classical Monte Carlo", "program": "The DFT code and UppASD 6.0.2", "known_error": "Our tests had too few crystals with such spins to give its error."}, "notes": ["These values belong to the calculated collinear order, which may well not be the real one, and another order would have others.", "The spins are turned slightly, with all the electrons free to relax, and the energy is mapped on E = −Σ J e·e over pairs of unit vectors, so a positive J favours parallel spins.", "The response is on a k-mesh of 45 points, with 372 empty bands and a smearing of 0.05 eV.", "The Curie–Weiss temperature is much rougher than an ordering temperature, and can have the wrong sign where couplings compete.", "With the same couplings, quantum spins S would have mean-field and Curie–Weiss temperatures (S + 1)/S times as large as these classical ones.", "The remaining notes are on the crystal's structure and ground state.", "Few compounds of Pa have been made, so a missing competing phase is likelier than usual.", "A partly filled 5f shell has several states in r²SCAN, and a calculation can end in one that is up to 0.1 eV per atom above the lowest, with another gap and another ranking of the magnetic orders.", "r²SCAN puts the filled 5f levels of protactinium too high and the empty ones too low, so the real gap may be much wider than r²SCAN's.", "With spin–orbit coupling a gap in r²SCAN+rVV10 is usually too narrow, so it needn't be nearer the real one than the gap without.", "r²SCAN+rVV10 can choose the wrong magnetic order, or give one to a crystal that really has none."], "caution": "Some of these results are doubtful; see the notes after them.", "structure": {"cell": {"a": 4.208, "b": 17.795, "c": 12.902}, "sites": [["Ba", "4a", 0, 0.1082, 0], ["Ba", "4a", 0, 0.1277, 0.3781], ["Cd", "4a", 0, 0.4661, 0.2321], ["Pa", "4a", 0, 0.2085, 0.6751], ["S", "4a", 0, 0.0562, 0.6302], ["S", "4a", 0, 0.2861, 0.0361], ["S", "4a", 0, 0.3077, 0.3145], ["S", "4a", 0, 0.3589, 0.6856], ["S", "4a", 0, 0.4959, 0.9142]], "relaxed_in": "r²SCAN+rVV10", "starting_structure": "a calculated one from the Alexandria database"}, "values": {"neel_temperature_K": null}, "ground_state": {"method": "r²SCAN+rVV10", "program": "dft", "energy_above_hull_meV_per_atom": 17, "magnetic_order": "antiferromagnetic"}, "notes_on_the_results": {"notes": ["Because of the f moments of Pa, none of the figures below is given as a value.", "In this calculation it is an insulator, with a gap of 0.53 eV. That is judged on a k-mesh, between whose points so narrow a gap may close. Its spins are Pa 1.00 μB, with what they induce around them. Spin–orbit coupling is left out, and the functional describes the f moments of Pa badly, so what follows may be far from the truth.", "The chief couplings in meV, each with the first atom's number of such neighbours and how their spins lie: Pa–Pa −0.50 (2 at 4.21 Å, opposed), +0.10 (4 at 6.94 Å, half opposed), −0.04 (2 at 8.42 Å, parallel), −0.02 (8 at 9.14 Å, half opposed).", "All of one atom's couplings add up to: Pa +0.96 meV. In such a sum each counts as positive where it favours this order. The model fades them out between 7 and 14 Å, and each sum is of the faded ones, though the chief couplings are given whole. Pairs that the crystal's symmetry relates have different couplings in this order, which no Heisenberg model on a rigid lattice would give. The couplings are therefore averaged, and then add up to: Pa +0.92 meV. In the model, parallel spins lie 0.87 meV per spin above this order, with the structure held.", "Cooled in UppASD, the model ends in a spiral or canted state, 0.05 meV per spin below this order. That gain is 9.2% of the cooled state's energy. In that state the Pa–Pa pairs at 6.94 Å that are opposed in this order have a mean cosine of +0.22, and the Pa–Pa pairs at 6.94 Å that are parallel in this order have a mean cosine of +0.22. That is for the averaged couplings. With those that were calculated, a small turn lowers this order's energy.", "In a classical Monte Carlo (UppASD) the cooled state orders at 0.97 K, against 3.9 K in mean field. That state isn't the collinear order that was calculated. Couplings from small turns may not hold so far from the calculated order, so they suggest only that turning some spins would lower it. In one direction its order has next to no stiffness, since its layers or chains are hardly coupled or since couplings cancel, and a lone layer or chain of such spins never quite orders. So the Monte Carlo's figure is only an estimate: the temperature at which the order spreads across the finite sample that was simulated, or across one of its layers. Whether and where the real crystal orders would depend on its anisotropy and on quantum fluctuations, which are left out. The Curie–Weiss temperature is −3.2 K for these classical spins.", "In our tests this response put near neighbours' couplings up to about 4 meV too far in favour of the order that it started from. With couplings as weak as these, that can decide whether the order is stable, and raise its temperature and its magnons' energies and speeds.", "The remaining notes are on the crystal's structure and ground state.", "The ground state's moments on protactinium are the spins alone, without the orbital moments that spin–orbit coupling brings. The real moments on protactinium, and their order, may be quite different, or they may vanish.", "The ground state's band edges weren't searched for again with spin–orbit coupling, so its gap with that may be too wide."]}, "run_times": {"this_property": ["r²SCAN single point (36 atoms, 20 k-points, spin-polarised, light settings): 16 s on 16 vCPUs (AMD EPYC).", "r²SCAN single point with exchange couplings (36 atoms, 45 k-points, spin-polarised): 22 min on 32 vCPUs (Intel Xeon).", "UppASD, classical Heisenberg Monte Carlo temperature scan with the model's ground state (4 spins and 104 couplings per cell, supercells of some thousands of spins): 50 s on 16 vCPUs (AMD EPYC).", "Together these used 12 vCPU-hours."]}}